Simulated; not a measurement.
{"formula": "C7H6N4O2", "space_group": "P2_1/c", "property": "electric field gradients and quadrupole couplings", "method": {"name": "r²SCAN+rVV10", "program": "dft", "known_error": "In our tests on 74 crystals, 83 quadrupole couplings of various elements lay typically 10% from the measured ones, and within 25% four times in five, though small ones can be far off."}, "notes": ["The gradients are for atoms at rest. Vzz is the tensor's principal value of largest size. A coupling is the size of eQVzz/h, for the isotope's tabulated quadrupole moment Q (Stone, IAEA, INDC(NDS)-0833, 2021). A site's number counts its element's sites in the structure's order.", "Our tests had no ²H, and no ¹⁴N in a molecule. Where water or a CH₃, NH₃ or NH₄ group turns, a measured coupling is an average, and can be far smaller.", "The remaining notes are on the crystal's structure and ground state.", "In a crystal of molecules, the gap in r²SCAN+rVV10 was typically 35 to 45% narrower than by G₀W₀ in our tests."], "caution": "Some of these results are doubtful; see the notes after them.", "values": {"sites": {"C1": {"Vzz_1e21_V_per_m2": 3.02, "asymmetry": 0.68}, "C2": {"Vzz_1e21_V_per_m2": 3.98, "asymmetry": 0.64}, "C3": {"Vzz_1e21_V_per_m2": -2.32, "asymmetry": 0.64}, "C4": {"Vzz_1e21_V_per_m2": 2.13, "asymmetry": 0.65}, "C5": {"Vzz_1e21_V_per_m2": 1.3, "asymmetry": 0.55}, "C6": {"Vzz_1e21_V_per_m2": 4.26, "asymmetry": 0.12}, "C7": {"Vzz_1e21_V_per_m2": 3.2, "asymmetry": 0.82}, "H1": {"Vzz_1e21_V_per_m2": 2.68, "asymmetry": 0.19, "isotope": "2H", "quadrupole_coupling_size_MHz": 0.185, "highest_NQR_line_MHz": 0.147}, "H2": {"Vzz_1e21_V_per_m2": 2.77, "asymmetry": 0.07, "isotope": "2H", "quadrupole_coupling_size_MHz": 0.192, "highest_NQR_line_MHz": 0.147}, "H3": {"Vzz_1e21_V_per_m2": 2.73, "asymmetry": 0.06, "isotope": "2H", "quadrupole_coupling_size_MHz": 0.189, "highest_NQR_line_MHz": 0.144}, "H4": {"Vzz_1e21_V_per_m2": 2.73, "asymmetry": 0.08, "isotope": "2H", "quadrupole_coupling_size_MHz": 0.189, "highest_NQR_line_MHz": 0.145}, "H5": {"Vzz_1e21_V_per_m2": 2.7, "asymmetry": 0.08, "isotope": "2H", "quadrupole_coupling_size_MHz": 0.187, "highest_NQR_line_MHz": 0.144}, "H6": {"Vzz_1e21_V_per_m2": 2.71, "asymmetry": 0.08, "isotope": "2H", "quadrupole_coupling_size_MHz": 0.187, "highest_NQR_line_MHz": 0.144}, "O1": {"Vzz_1e21_V_per_m2": -13.2, "asymmetry": 0.62, "isotope": "17O", "quadrupole_coupling_size_MHz": 8.16, "highest_NQR_line_MHz": 2.3}, "O2": {"Vzz_1e21_V_per_m2": -15.4, "asymmetry": 0.1, "isotope": "17O", "quadrupole_coupling_size_MHz": 9.53, "highest_NQR_line_MHz": 2.85}, "N1": {"Vzz_1e21_V_per_m2": -9.67, "asymmetry": 0.22, "Vzz_axis": "at 55° to its shortest bond (to C)", "isotope": "14N", "quadrupole_coupling_size_MHz": 4.78, "highest_NQR_line_MHz": 3.85}, "N2": {"Vzz_1e21_V_per_m2": -10.8, "asymmetry": 0.48, "Vzz_axis": "at 55° to its shortest bond (to C)", "isotope": "14N", "quadrupole_coupling_size_MHz": 5.32, "highest_NQR_line_MHz": 4.63}, "N3": {"Vzz_1e21_V_per_m2": -5.99, "asymmetry": 0.5, "Vzz_axis": "at 89° to the line to its nearest atom, an H", "isotope": "14N", "quadrupole_coupling_size_MHz": 2.96, "highest_NQR_line_MHz": 2.59}, "N4": {"Vzz_1e21_V_per_m2": -7.67, "asymmetry": 0.09, "Vzz_axis": "at 90° to its shortest bond (to C)", "isotope": "14N", "quadrupole_coupling_size_MHz": 3.79, "highest_NQR_line_MHz": 2.93}}}, "structure": {"cell": {"a": 4.726, "b": 9.4, "c": 15.315, "beta": 92.56}, "sites": [["C", "4e", 0.0405, 0.2268, 0.2373], ["C", "4e", 0.0693, 0.1332, 0.1672], ["C", "4e", 0.2931, 0.7417, 0.4079], ["C", "4e", 0.3174, 0.1483, 0.5118], ["C", "4e", 0.3231, 0.6646, 0.8373], ["C", "4e", 0.4343, 0.6617, 0.5589], ["C", "4e", 0.4575, 0.0543, 0.6582], ["H", "4e", 0.1293, 0.5154, 0.0744], ["H", "4e", 0.1761, 0.2173, 0.296], ["H", "4e", 0.2281, 0.0501, 0.1718], ["H", "4e", 0.2577, 0.5908, 0.5439], ["H", "4e", 0.3714, 0.1017, 0.9273], ["H", "4e", 0.3885, 0.7272, 0.6153], ["O", "4e", 0.157, 0.1391, 0.4464], ["O", "4e", 0.4171, 0.5337, 0.2146], ["N", "4e", 0.0951, 0.6404, 0.4053], ["N", "4e", 0.155, 0.6726, 0.7652], ["N", "4e", 0.2907, 0.0582, 0.5816], ["N", "4e", 0.4692, 0.747, 0.9824]], "relaxed_in": "r²SCAN+rVV10", "starting_structure": "a measured one from the Crystallography Open Database"}, "ground_state": {"method": "r²SCAN+rVV10", "program": "dft", "energy_above_hull_meV_per_atom": 180, "magnetic_order": "none"}, "notes_on_the_results": {"notes": ["By Löwdin's projections, N1's p orbital along the axis of Vzz holds 1.61 electrons, and the two across it 1.14 each on average; N2's p orbital along the axis of Vzz holds 1.62 electrons, and the two across it 1.10 each on average; N4's p orbital along the axis of Vzz holds 1.54 electrons, and the two across it 1.19 each on average. These counts move charge from anions to cations, so they compare only between sites with like neighbours, and to about 0.03 electron. In our tests such counts followed large changes of a gradient, but not always those of about 10%.", "Where the asymmetry is near 1, Vzz's sign and axis say little.", "The remaining notes are on the crystal's structure and ground state.", "Its volume ends 6% smaller than in the measured structure from which it began. The calculation leaves out thermal and zero-point expansion."]}, "run_times": {"this_property": ["r²SCAN+rVV10 single point with electric field gradients (76 atoms, 60 k-points): 27 s on 16 vCPUs (Intel Xeon).", "r²SCAN+rVV10 single point (76 atoms, 60 k-points): 1.8 min on 16 vCPUs (Intel Xeon).", "Together these used 35 vCPU-minutes."]}}